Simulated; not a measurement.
{"material": "amorphous Si₅₆Al₂₃B₂₁ oxynitride with 40% N", "nominal_atomic_percent": {"Al": 9.26, "B": 8.46, "N": 23.89, "O": 35.84, "Si": 22.55}, "how_its_cells_were_made": "The learned potential PET-MAD-S 1.6 cooled 6 melts of about 98 atoms (starting temperature 4100 to 4500 K) at 110 to 120 K/ps, with its pressure corrected to DFT's, to 45% of their starting temperature, and then to 300 K in a few ps. VASP, in r²SCAN+rVV10 without spin, then relaxed each glass's atoms and volume at 0 K. Springs kept the hot anions from pairing. So fast a quench leaves more disorder than a real glass has, and the composition may really crystallise or unmix.", "caution": "Some of these results are doubtful; see the notes after them.", "cell": "Number 3 of 6. One cell's values scatter about the glass's.", "atoms_in_the_cell": {"Al": 9, "B": 8, "N": 23, "O": 35, "Si": 22}, "structure": {"method": "A learned potential's quench, last relaxed in r²SCAN+rVV10 by our DFT code.", "cubic_cell_side_angstrom": 10.568, "positions_angstrom": {"Al": [[3.51, 0.5, 8.38], [6.1, 6.61, 0.36], [10.51, 7.64, 2.9], [3.25, 7.99, 4.35], [4.11, 8.58, 9.39], [0.97, 3.57, 6.86], [2.3, 1.67, 1.55], [8.47, 1.76, 8.12], [9.48, 2.87, 5.17]], "B": [[6.3, 10.45, 8.8], [9.37, 5.4, 6.37], [5.45, 4.29, 6.52], [3.72, 3.19, 7.63], [4.26, 2.42, 10.22], [3.06, 7.17, 6.82], [2.36, 4.28, 2.86], [6.11, 3.8, 0.59]], "N": [[0.41, 2.04, 5.99], [5.11, 3.16, 7.37], [2.8, 3.97, 6.84], [5.52, 2.99, 10.1], [4.11, 7.04, 0.12], [5.39, 4.98, 0.89], [9.27, 3.46, 3.31], [5.0, 9.99, 8.21], [9.6, 1.87, 1.43], [6.7, 8.26, 7.03], [7.71, 3.67, 8.3], [1.62, 3.12, 2.37], [8.86, 8.48, 2.98], [0.62, 9.96, 7.08], [10.15, 4.44, 6.01], [6.79, 1.17, 8.63], [7.16, 6.61, 9.3], [4.23, 9.2, 5.52], [3.27, 6.56, 5.54], [8.39, 6.2, 6.81], [2.25, 0.29, 4.66], [9.06, 8.7, 5.65], [3.33, 2.32, 8.94]], "O": [[10.19, 4.62, 1.37], [1.69, 0.2, 2.13], [1.37, 8.52, 3.68], [3.91, 8.2, 2.78], [10.25, 10.53, 3.99], [6.96, 1.83, 2.93], [2.48, 4.33, 4.21], [3.01, 0.87, 6.73], [7.0, 7.28, 4.46], [2.96, 5.27, 2.1], [8.03, 5.86, 2.54], [6.53, 7.68, 1.67], [3.81, 1.93, 0.82], [4.36, 9.52, 0.32], [4.12, 7.62, 7.69], [2.72, 4.43, 10.29], [7.38, 3.49, 1.06], [7.75, 2.36, 5.36], [9.68, 1.42, 9.25], [2.08, 8.55, 0.9], [7.5, 10.44, 4.4], [5.19, 1.14, 4.9], [0.78, 3.58, 8.61], [4.92, 4.4, 5.27], [10.54, 10.07, 0.26], [10.43, 6.05, 3.6], [0.64, 8.07, 9.31], [6.91, 9.4, 9.49], [6.02, 5.38, 7.1], [1.82, 7.54, 7.2], [8.75, 0.52, 6.92], [9.01, 8.69, 8.26], [2.6, 9.59, 8.82], [10.42, 7.48, 1.17], [1.27, 1.91, 0.01]], "Si": [[1.33, 0.68, 6.11], [7.76, 7.59, 5.87], [1.23, 10.18, 3.53], [3.85, 0.27, 5.3], [3.74, 5.38, 0.66], [6.26, 2.77, 8.59], [7.55, 7.41, 2.87], [9.44, 5.15, 2.74], [10.29, 1.07, 0.07], [9.45, 9.67, 7.01], [7.37, 5.36, 8.06], [6.82, 1.34, 4.49], [1.91, 3.18, 9.61], [10.56, 3.17, 2.06], [5.12, 8.8, 6.91], [8.15, 2.57, 2.13], [0.6, 8.55, 0.28], [3.65, 8.38, 1.22], [3.36, 4.86, 5.44], [8.88, 9.6, 4.21], [7.51, 8.16, 8.61], [1.35, 8.8, 8.09]]}}, "density": {"method": "The volume that VASP's r²SCAN+rVV10 gave after the learned potential's quench.", "known_error": "It was 4% from the measured density (root mean square) in 45 oxide glasses and dense films.", "g_per_cm3": 2.57}, "thermal_conductivity": {"method": "Calculated by the harmonic theory of Allen and Feldman, in r²SCAN+rVV10 without spin, by our plane-wave PAW DFT code. That relaxed the cell's atoms again at its volume, to 0.003 eV/Å, and found its force constants by perturbation theory, at 500 eV and Γ. They were interpolated to 4×4×4 wavevectors, with the long-ranged forces of the Born charges. A mode's diffusivity sums its couplings to the others by the heat flux, and we gave that sum's delta function a Gaussian's standard deviation of 1.8 meV, which is four spacings of the lower half of the modes. The modes have Bose–Einstein statistics, and the structure is frozen at every temperature. Anharmonicity, the long free paths of sound waves, any electrons' heat and a film's interfaces are left out.", "known_error": "It usually reads low, and it failed its check on films. For about 55 bulk oxide glasses at room temperature, it gave a median 0.8 of the measured value, and 0.65 to 1.1 for eight in ten. About a quarter of those were measured as diffusivities, which we multiplied by our own heat capacities. For 19 oxide and nitride films the median was 0.8 too, but that range was 0.5 to 1.6, and it predicted the changes between one laboratory's films no better than assuming none. In–Zn and In–Ga–Zn oxides read 0.45 to 0.75, and no oxide of Hf or Zr could be checked. Other temperatures are nearly unchecked, and the cold values can be much lower still, as Si₃N₄'s was at 100 K.", "at_300_k_w_per_m_k": 0.98, "along_x_y_and_z_at_300_k_w_per_m_k": [1.0, 0.973, 0.965], "by_temperature_w_per_m_k": {"100 K": 0.406, "150 K": 0.614, "200 K": 0.771, "250 K": 0.89, "300 K": 0.98, "400 K": 1.1, "500 K": 1.18, "600 K": 1.23}}, "dielectric_response": {"method": "Perturbation theory in r²SCAN+rVV10 by our DFT code, on a shifted 2×2×2 mesh, with the ions' part from the harmonic modes at Γ. One soft mode can dominate that part in a cell.", "known_error": "These weren't themselves checked against measurements. In 356 oxide cells both constants were a median 2% above those of a method in VASP, whose static constant erred by about 25% against measured oxides. That one was 1.6 to 1.8 times too high for five of nine films with much La or Zr, and only 0.4 to 0.6 of the four highest measured constants, those of Nb₂O₅, SrTa₂O₆, LaLuO₃ and a bismuth borate.", "electronic_dielectric_constant": 2.91, "static_dielectric_constant": 5.72, "mean_born_charges_e": {"Al": 2.74, "B": 2.05, "N": -2.1, "O": -1.78, "Si": 3.17}}, "notes_on_the_results": {"caution": ["In this cell, as last relaxed in r²SCAN+rVV10 by our DFT code, boron has only two neighbours within 2 Å at 1 of 8 sites. The learned potential's fast quench often leaves such atoms, which a real glass needn't have. In r²SCAN+rVV10, cells with them typically have a harmonic mode at 1,800 to 2,100 cm⁻¹, which cells without them lack."]}, "run_times": ["r²SCAN+rVV10 relaxation, perturbation theory with a field and Allen–Feldman sums in our DFT code (97 atoms): 339 s on 16 vCPUs (AMD EPYC)."]}